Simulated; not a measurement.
{"formula": "Sr2IO5", "space_group": "C2", "property": "band gap", "method": {"name": "HSE06, without phonons or spin–orbit coupling, but for the values that name the coupling", "program": "dft", "known_error": "We have no test on such magnets, and in our tests on 44 magnetic insulators of 3d metals HSE06 missed the measured gap by 0.7 eV on average."}, "notes": ["Whether the gap is direct is judged in the zone of the magnetic cell, which is twice as large as the crystal's primitive cell and folds its bands.", "That is with the moments along c, and is only an estimate, since a magnet's band edges may be other states in the two methods.", "The remaining notes are on the crystal's structure and ground state.", "r²SCAN can choose the wrong magnetic order, or give one to a crystal that really has none."], "values": {"band_gap_eV": 1.72, "gap_type": "indirect", "least_direct_gap_eV": 1.93, "band_gap_with_spin_orbit_eV": 1.7, "sizes_of_the_largest_moments_within_atomic_spheres_μB": {"O": 0.17}}, "structure": {"cell": {"a": 10.75, "b": 4.836, "c": 6.8, "beta": 123.85}, "sites": [["Sr", "4c", 0.2111, 0, 0.7444], ["I", "2a", 0, 0.0169, 0], ["O", "2a", 0, 0.3963, 0], ["O", "4c", 0.0435, 0.9923, 0.3158], ["O", "4c", 0.2138, 0.0004, 0.1258]], "relaxed_in": "r²SCAN", "starting_structure": "a calculated one from the Alexandria database"}, "ground_state": {"method": "r²SCAN", "program": "dft", "energy_above_hull_meV_per_atom": 183, "band_gap_eV": 0.87, "band_gap_with_spin_orbit_eV": 0.85, "magnetic_order": "antiferromagnetic"}, "notes_on_the_results": {"notes": ["The gap with spin–orbit coupling is HSE06's, less the 0.02 eV that the coupling takes from the gap in r²SCAN on this structure."]}, "run_times": {"this_property": ["HSE06 single point with band energies (16 atoms, 30 k-points, bands at 5 k-points, spin-polarised): 97 s on 16 vCPUs (Intel Xeon Platinum 8259CL)."]}}